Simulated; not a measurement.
{"material": "amorphous SiO₂/largely crystalline HfO₂ with an oxide layer of 50% In and 50% Mo", "family": "dipole layers between amorphous silica and largely crystalline hafnia", "design": {"dopant": "Mo", "codopant": "In", "share": 50}, "added_cations_1e14_per_cm2": {"In": 3.63, "Mo": 3.63}, "method": "Learned potentials made this structure. NEP89 quenched the two films, and PET-MAD relaxed them, and then, with every mass set to 25 u, melted the middle of the stack at 5000 K, held it at 3200 K for 4.5 ps, cooled it to 1400 K in 9 ps and then to 100 K, and relaxed it. r²SCAN at 500 eV (PAW, Γ point, dipole correction) then relaxed it for up to 12 steps, towards 0.12 eV/Å. Atoms tagged 0 stayed where the potentials put them, and those tagged 2 moved as one body. The undoped stacks' and crystalline oxides' values were calculated beforehand in the DFT code, with the same PAW files. A threshold shift is the vacuum step of a blank, which is the same stack with a layer of HfO₂, less this stack's.", "check_against_measurements": "This method missed its check: for six elements, differences between mean shifts were 0.32 V off, where 0.25 was allowed and predicting no change gives 0.44. That supports a large change's direction, and not its size. The other quantities are unchecked. No measured shift was compared for In. No measured shift was compared for Mo.", "limits": "There is no silicon channel, gate metal or fixed charge, and the layer was put at the interface by hand. The potentials have no explicit long-range electrostatics. PET-MAD's energies favour large dipoles more than r²SCAN's do, so it probably exaggerates differences between layers. The slab's free faces can set its gap. The melt's height is fixed by an assumed volume for each oxide, which the added thickness mostly repeats.", "note": "This is one small glass. Its step scatters from glass to glass by 0.6 to 1.2 V, depending on the layer, so only the mean of many is a prediction. A state's shares are as the DFT code divides it among the atoms, and another division would give other shares.", "zero_of_the_shifts": "The blank only adds HfO₂ to HfO₂, which should shift nothing, yet its vacuum step lies 0.26 ± 0.05 V from that of the stack with no layer, for an unknown cause. So the zero of these shifts is unsure by about that much, and those from the blank were mostly more negative than the measured ones. This layer's mean shift is negative from the blank and positive from the stack with no layer, so the calculation doesn't show which way it moves a threshold.", "threshold_shift_of_all_cells_V": {"mean": -0.236, "standard_error": 0.079, "cells": 126, "mean_from_the_stack_with_no_layer": 0.022}, "r2SCAN": {"vacuum_step_hafnia_less_silica_eV": -1.64, "slab_gap_eV": 2.445, "highest_filled_state_shares": {"Si": 0.0, "O": 0.94, "Hf": 0.04, "Mo": 0.0, "In": 0.01}, "lowest_empty_state_shares": {"Si": 0.0, "O": 0.4, "Hf": 0.01, "Mo": 0.54, "In": 0.04}, "threshold_shift_V": 0.393, "largest_force_left_eV_per_angstrom": 0.468, "dopants": {"In": {"effective_coordination_number": 4.69, "oxygen_bond_angstrom": 2.128, "share_of_its_oxygens_on_Si": 0.28, "share_of_its_oxygens_on_Hf": 0.33}, "Mo": {"effective_coordination_number": 3.88, "oxygen_bond_angstrom": 1.773, "share_of_its_oxygens_on_Si": 0.13, "share_of_its_oxygens_on_Hf": 0.13}}, "Si_O_Si_bridges": 45, "oxygens_on_one_Si": 6, "O_O_bonds": 0}, "structure_from_the_learned_potentials": {"cell_angstrom": [10.5, 10.5, 30.0], "elements": "Si O O O O O O Si O Si O O Si O Si Si O O O O O O O Si O Si Si Si O Si O O Si O Si O O O Si Si O O O O O O Si Si O O O O O O Si Si O O O O O Si Si O O O O Si O Si O Si Hf O O Hf O O Hf Hf Hf O O Hf O O Hf O O O O O O Hf Hf O O Hf O O O O O O O O Hf O O Hf O O Hf Hf O O Hf O O O O O O Hf O Hf O O O Hf O O O Hf Hf Hf Hf O O O O O Hf Hf Mo O Mo O O O O O In O O O In O O Mo O O In O O Mo O In O O", "tags": "11101010101011101001100101010110001111101001011000011100110100110100000121111222111222112121221211121112111222122122121122212111121221212121222211111111111111111111111111", "positions_angstrom": [[7.369, 5.227, 14.48], [2.594, 8.962, 11.861], [1.871, 6.67, 10.79], [4.388, 4.452, 6.176], [2.535, 4.296, 11.2], [7.135, 4.186, 6.109], [0.664, 3.341, 14.259], [8.097, 5.47, 6.485], [6.682, 4.805, 15.886], [2.338, 1.19, 5.92], [2.651, 2.188, 12.602], [5.652, 2.505, 7.553], [5.799, 7.805, 9.692], [6.874, 6.62, 10.002], [6.525, 3.597, 11.892], [0.326, 8.301, 8.545], [8.641, 0.096, 10.867], [5.387, 7.601, 8.154], [7.51, 8.94, 7.087], [4.946, 3.258, 11.66], [10.328, 1.042, 16.336], [2.685, 3.723, 7.888], [7.8, 0.941, 7.678], [10.326, 3.079, 10.338], [9.202, 10.196, 5.532], [3.401, 2.943, 11.337], [0.176, 9.542, 5.863], [1.263, 5.293, 11.293], [9.549, 5.746, 5.784], [1.092, 2.246, 13.096], [8.891, 2.51, 9.929], [5.148, 8.707, 5.892], [6.307, 1.23, 8.325], [0.181, 9.492, 7.477], [2.668, 8.031, 10.508], [6.663, 4.514, 13.193], [9.536, 8.402, 9.565], [6.948, 6.827, 14.475], [7.262, 5.23, 9.269], [5.132, 10.328, 6.148], [7.382, 2.208, 12.097], [1.743, 5.409, 5.948], [5.978, 4.854, 8.39], [0.05, 4.695, 10.368], [0.517, 6.892, 7.755], [3.291, 2.121, 9.907], [0.094, 4.93, 14.188], [0.481, 6.482, 6.181], [0.49, 7.967, 5.395], [2.345, 2.781, 5.463], [3.814, 0.568, 5.603], [6.805, 9.047, 10.01], [1.766, 8.65, 9.308], [6.487, 1.397, 9.889], [2.765, 4.144, 6.318], [6.256, 7.944, 6.823], [7.228, 4.273, 10.578], [0.649, 5.476, 12.764], [8.501, 5.274, 8.06], [0.144, 2.54, 11.833], [6.557, 0.323, 5.485], [7.849, 10.387, 6.416], [7.892, 1.506, 10.718], [8.43, 8.256, 12.004], [1.267, 0.123, 5.291], [0.815, 2.458, 9.271], [5.297, 0.058, 7.774], [2.272, 2.344, 8.634], [1.971, 1.234, 7.504], [5.749, 4.013, 6.999], [7.004, 6.656, 6.204], [8.372, 9.0, 10.593], [10.068, 2.202, 24.274], [1.923, 9.147, 18.996], [4.714, 0.657, 20.47], [0.725, 5.701, 20.631], [9.965, 0.416, 20.846], [3.67, 3.951, 24.701], [2.228, 7.45, 23.179], [4.819, 5.699, 24.267], [3.214, 4.092, 19.13], [7.252, 0.486, 21.077], [4.716, 7.363, 20.847], [10.066, 5.702, 24.282], [6.068, 5.7, 22.682], [6.11, 0.449, 24.648], [0.679, 2.125, 20.513], [2.014, 3.906, 20.965], [8.918, 7.453, 24.709], [1.975, 5.779, 19.079], [8.922, 0.458, 24.709], [1.992, 0.42, 20.957], [8.919, 3.95, 24.704], [4.817, 9.197, 24.272], [0.535, 9.119, 20.462], [0.818, 9.195, 22.697], [4.603, 3.151, 17.766], [8.592, 3.86, 18.991], [9.9, 1.981, 18.907], [0.861, 3.953, 24.647], [7.202, 7.494, 20.956], [4.72, 3.754, 20.526], [8.5, 10.169, 14.474], [3.346, 9.198, 22.885], [5.934, 9.328, 15.507], [0.407, 8.954, 15.321], [3.384, 7.374, 19.289], [8.597, 2.203, 22.885], [0.862, 0.452, 24.647], [7.483, 7.452, 23.175], [5.365, 1.84, 15.352], [3.67, 7.45, 24.7], [10.069, 9.201, 24.284], [5.975, 5.631, 20.543], [8.596, 9.204, 22.898], [3.342, 5.7, 22.884], [8.499, 0.469, 19.371], [0.825, 2.201, 22.692], [4.574, 5.685, 19.028], [10.019, 4.063, 20.412], [0.816, 5.704, 22.695], [3.349, 2.199, 22.89], [6.111, 3.956, 24.647], [6.016, 2.255, 20.646], [3.671, 0.448, 24.703], [5.77, 9.193, 20.617], [4.412, 9.085, 19.109], [0.755, 5.767, 15.362], [9.986, 7.217, 20.258], [7.484, 0.453, 23.181], [7.528, 5.614, 19.171], [8.595, 5.703, 22.894], [6.11, 7.446, 24.643], [8.249, 7.691, 19.078], [7.481, 3.953, 23.175], [3.182, 0.244, 19.214], [4.817, 2.2, 24.28], [7.094, 9.377, 19.169], [6.071, 2.206, 22.697], [7.223, 3.949, 21.108], [0.86, 7.452, 24.657], [6.071, 9.196, 22.69], [2.232, 3.95, 23.174], [2.233, 0.449, 23.176], [10.2, 10.441, 14.96], [4.297, 7.824, 10.359], [3.963, 2.971, 16.092], [3.946, 7.128, 17.037], [3.272, 10.044, 14.472], [8.976, 4.969, 14.285], [7.309, 2.259, 19.103], [4.438, 0.439, 17.47], [7.308, 8.642, 13.65], [1.973, 7.483, 21.034], [0.692, 0.761, 13.631], [7.358, 0.578, 17.156], [5.963, 6.696, 16.503], [2.436, 4.17, 17.138], [7.614, 7.518, 17.284], [3.677, 8.817, 13.388], [9.655, 4.147, 17.417], [3.888, 4.381, 15.048], [0.7, 2.867, 17.052], [2.536, 1.973, 15.938], [9.609, 9.293, 18.937], [5.836, 0.351, 16.377], [3.41, 7.252, 14.163], [2.657, 6.044, 15.871], [2.139, 2.126, 18.96], [5.374, 9.011, 12.886]]}, "structure_after_r2SCAN": {"cell_angstrom": [10.5, 10.5, 30.0], "elements": "Si O O O O O O Si O Si O O Si O Si Si O O O O O O O Si O Si Si Si O Si O O Si O Si O O O Si Si O O O O O O Si Si O O O O O O Si Si O O O O O Si Si O O O O Si O Si O Si Hf O O Hf O O Hf Hf Hf O O Hf O O Hf O O O O O O Hf Hf O O Hf O O O O O O O O Hf O O Hf O O Hf Hf O O Hf O O O O O O Hf O Hf O O O Hf O O O Hf Hf Hf Hf O O O O O Hf Hf Mo O Mo O O O O O In O O O In O O Mo O O In O O Mo O In O O", "tags": "11101010101011101001100101010110001111101001011000011100110100110100000121111222111222112121221211121112111222122122121122212111121221212121222211111111111111111111111111", "positions_angstrom": [[7.73, 4.931, 14.457], [2.68, 8.843, 11.946], [1.814, 6.627, 10.85], [4.388, 4.452, 6.176], [2.679, 4.264, 11.041], [7.135, 4.186, 6.109], [0.983, 3.034, 14.358], [8.097, 5.47, 6.485], [7.091, 4.335, 15.814], [2.338, 1.19, 5.92], [2.848, 2.14, 12.498], [5.652, 2.505, 7.553], [5.769, 7.734, 9.704], [6.812, 6.533, 10.048], [6.659, 3.54, 11.841], [0.326, 8.301, 8.545], [8.619, -0.05, 10.947], [5.387, 7.601, 8.154], [7.51, 8.94, 7.087], [5.071, 3.281, 11.591], [10.786, 0.611, 16.283], [2.685, 3.723, 7.888], [7.8, 0.941, 7.678], [10.386, 2.966, 10.469], [9.202, 10.196, 5.532], [3.547, 2.918, 11.227], [0.176, 9.542, 5.863], [1.384, 5.182, 11.342], [9.549, 5.746, 5.784], [1.337, 2.028, 13.079], [8.989, 2.344, 10.024], [5.148, 8.707, 5.892], [6.307, 1.23, 8.325], [0.181, 9.492, 7.477], [2.644, 7.968, 10.551], [6.925, 4.446, 13.125], [9.503, 8.361, 9.496], [7.41, 6.519, 14.644], [7.28, 5.2, 9.257], [5.132, 10.328, 6.148], [7.417, 2.108, 12.101], [1.743, 5.409, 5.948], [5.978, 4.854, 8.39], [0.075, 4.584, 10.564], [0.517, 6.892, 7.755], [3.394, 2.081, 9.819], [0.441, 4.65, 14.297], [0.481, 6.482, 6.181], [0.49, 7.967, 5.395], [2.345, 2.781, 5.463], [3.814, 0.568, 5.603], [6.793, 8.96, 10.028], [1.734, 8.627, 9.374], [6.524, 1.333, 9.89], [2.765, 4.144, 6.318], [6.256, 7.944, 6.823], [7.363, 4.18, 10.51], [1.044, 5.21, 12.907], [8.501, 5.274, 8.06], [0.262, 2.378, 11.936], [6.557, 0.323, 5.485], [7.849, 10.387, 6.416], [7.919, 1.372, 10.743], [8.529, 8.007, 11.902], [1.267, 0.123, 5.291], [0.87, 2.432, 9.354], [5.297, 0.058, 7.774], [2.272, 2.344, 8.634], [1.971, 1.234, 7.504], [5.749, 4.013, 6.999], [7.004, 6.656, 6.204], [8.367, 8.872, 10.575], [11.048, 1.788, 24.224], [2.899, 8.712, 18.969], [5.705, 0.235, 20.426], [1.698, 5.301, 20.603], [10.952, 0.014, 20.839], [4.65, 3.537, 24.651], [3.208, 7.036, 23.129], [5.799, 5.286, 24.217], [4.124, 3.662, 18.99], [8.234, 0.085, 21.058], [5.695, 6.938, 20.752], [11.046, 5.288, 24.233], [7.048, 5.286, 22.632], [7.09, 0.035, 24.598], [1.726, 1.745, 20.47], [2.994, 3.507, 20.937], [9.898, 7.039, 24.66], [2.982, 5.373, 19.081], [9.902, 0.044, 24.659], [2.949, -0.029, 20.93], [9.899, 3.536, 24.654], [5.797, 8.783, 24.223], [1.518, 8.69, 20.43], [1.798, 8.781, 22.648], [5.3, 2.901, 17.432], [9.505, 3.426, 19.018], [10.956, 1.592, 18.862], [1.841, 3.539, 24.597], [8.187, 7.128, 20.862], [5.72, 3.361, 20.289], [9.081, 9.62, 14.406], [4.326, 8.784, 22.835], [6.44, 9.11, 15.26], [1.079, 8.593, 15.215], [4.315, 7.014, 19.213], [9.577, 1.789, 22.835], [1.842, 0.038, 24.597], [8.463, 7.038, 23.126], [5.765, 1.596, 14.992], [4.65, 7.036, 24.65], [11.049, 8.787, 24.234], [6.948, 5.238, 20.456], [9.576, 8.79, 22.848], [4.322, 5.286, 22.834], [9.561, 0.069, 19.402], [1.805, 1.787, 22.642], [5.67, 5.362, 18.807], [11.019, 3.666, 20.344], [1.796, 5.291, 22.646], [4.329, 1.785, 22.841], [7.091, 3.543, 24.598], [6.986, 1.829, 20.602], [4.651, 0.034, 24.654], [6.776, 8.798, 20.536], [5.427, 8.695, 19.017], [1.128, 5.414, 15.511], [10.962, 6.798, 20.18], [8.464, 0.039, 23.131], [8.545, 5.206, 19.183], [9.575, 5.289, 22.844], [7.09, 7.032, 24.593], [9.189, 7.309, 18.988], [8.461, 3.539, 23.126], [4.157, -0.177, 19.189], [5.797, 1.786, 24.23], [8.125, 9.064, 19.105], [7.051, 1.792, 22.647], [8.186, 3.514, 21.049], [1.84, 7.038, 24.607], [7.051, 8.782, 22.64], [3.212, 3.536, 23.125], [3.213, 0.035, 23.127], [10.734, 10.022, 14.883], [4.251, 7.723, 10.324], [4.466, 2.721, 15.838], [4.483, 6.738, 17.044], [3.783, 9.788, 14.486], [9.33, 4.641, 14.25], [8.303, 1.773, 19.07], [4.979, 0.159, 17.301], [7.563, 8.262, 13.636], [2.934, 7.083, 21.001], [1.092, 0.499, 13.554], [7.779, 0.475, 16.794], [6.531, 6.082, 16.795], [2.998, 3.786, 17.099], [8.195, 7.059, 17.379], [3.884, 8.511, 13.37], [10.231, 3.681, 17.279], [4.274, 4.174, 14.887], [1.269, 2.503, 16.734], [3.03, 1.697, 15.743], [10.611, 8.888, 18.881], [6.287, 0.155, 16.078], [3.522, 6.984, 14.173], [3.076, 5.754, 15.908], [3.251, 1.731, 19.05], [5.563, 8.438, 12.796]]}, "run_times": ["melt and quench of 2 cells with the learned potential PET-MAD, 64 runs (170 atoms): 1,964 to 9,350 s each on 4 vCPUs (AMD EPYC, Intel Xeon).", "r²SCAN relaxation, 128 runs (170 atoms): 116 to 1,309 s each on 16 vCPUs (AMD EPYC, Intel Xeon).", "HSE06 single point, 4 runs (170 atoms): 805 to 995 s each on 16 vCPUs (Intel Xeon)."]}